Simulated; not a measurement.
{"formula": "Ga3AlP4", "space_group": "P-43m", "property": "a dopant's or impurity's charge states, levels and formation energy", "of": {"defect": "Si on P's site"}, "series": ["Guests on P's site in Ga3AlP4 (P-43m)", "Si on P's site in different crystals"], "results": {"r²SCAN": {"method": {"name": "r²SCAN supercell at one k-point, searched from several starting structures in PBEsol, corrected for its size, and set against HSE06's band edges", "program": "VASP 6.6.1 for the supercells and the alignment of the band edges, and our DFT code for the host's permittivities, gap in HSE06 and competing phases, with our own scripts for the search, the relaxations and the size correction", "known_error": "As it's run here, 23 levels of single acceptors were 0.20 eV from measured ones on average, or 48% of their mean depth, and mostly too deep. It gave no value for 1 more, which may be the harder ones. The tests of the method as it's run here weren't blind: the calculation, and our rules for which values count, were refined after results on those cases had been seen, though nothing was fitted to them. With earlier builds and no larger supercell, a blind test missed our pass mark on 15 acceptors, whose depths were 0.20 eV from measured ones on average (75% of the mean depth), and mostly too large. Formation energies were checked only for 8 interstitial 3d metals in Si, and were 0.43 eV (16%) from measured ones on average, and mostly too low.", "formation_energies": "They are VASP's, all shifted by under 0.01 eV, which is our DFT code's difference from it on single points at a charge of −1, each with its own elements. That is because VASP's PAW files here are lighter."}, "values": {"host_band_gap_in_HSE06_eV": 2.29, "stable_charges": [0, -1], "transition_levels": [{"charges": "0/-1", "above_valence_band_eV": 0.32, "below_conduction_band_eV": 1.97}], "formation_energy_with_fermi_level_at_valence_band_top_eV": {"+1": 1.91, "0": 1.53, "-1": 1.85}, "formation_energy_with_fermi_level_in_mid_gap_eV": 0.71, "growth_for_these_energies": {"favours_the_defect": "most", "chemical_potentials_from_elements_at_0_K_eV": {"Si": 0.0, "P": -1.05}, "in_equilibrium_with": ["elemental Ga", "elemental Si", "solid GaP from the Materials Project"]}, "unpaired_electrons": {"0": 1, "-1": 0}}, "bader_charges": {"method": "Bader's partition of r²SCAN's density in our DFT code, on VASP's structures and spins, in units of e. They are usually much smaller than formal charges.", "by_the_cell's_charge": {"0": {"guest": -0.58, "atom_that_it_replaces": -1.24, "nearest_neighbours": [{"element": "Ga", "count": 3, "mean_charge": 0.7, "in_the_perfect_crystal": 0.92}, {"element": "Al", "count": 1, "mean_charge": 2.1, "in_the_perfect_crystal": 2.21}]}, "−1": {"guest": -0.74, "atom_that_it_replaces": -1.24, "nearest_neighbours": [{"element": "Ga", "count": 3, "mean_charge": 0.66, "in_the_perfect_crystal": 0.92}, {"element": "Al", "count": 1, "mean_charge": 2.14, "in_the_perfect_crystal": 2.21}]}}}, "second_code": {"method": "Our DFT code repeated the stable states in r²SCAN as single points on VASP's structures and spins, with its own PAW files and its own energies of the elements. It then searched each for a lower electronic state, with the spin free and the atoms held. The structures, the band edges, any change in a larger supercell and any hydrogen-like estimate are taken from the first calculation, so those aren't checked.", "levels_above_valence_band": {"(0/−1)": {"VASP_eV": 0.32, "dft_eV": 0.32, "difference_as_percent_of_the_gap": -0.2}}, "formation_energy_from_the_elements_in_mid_gap": {"VASP_eV": 1.76, "dft_eV": 1.76, "difference_as_percent": -0.2}, "search_by_charge": {"0": "It found no state more than 0.05 eV lower.", "−1": "It found no state more than 0.05 eV lower."}}}, "HSE06": {"method": {"name": "HSE06 supercell at one k-point, with the atoms relaxed from where r²SCAN left them after a search in PBEsol, and corrected for its size", "program": "Our DFT code, after the semilocal runs in VASP 6.6.1, with our own scripts for the search, the relaxations and the size correction", "known_error": "As it's run here, 22 levels of single acceptors were 0.12 eV from measured ones on average, or 29% of their mean depth. It gave no value for 2 more, which may be the harder ones. The tests of the method as it's run here weren't blind: the calculation, and our rules for which values count, were refined after results on those cases had been seen, though nothing was fitted to them."}, "values": {"host_band_gap_eV": 2.29, "stable_charges": [0, -1], "transition_levels": [{"charges": "0/-1", "above_valence_band_eV": 0.26, "below_conduction_band_eV": 2.03}], "capture_of_a_carrier": {"charge_before": 0, "captures": "electron", "zero_phonon_line_eV": 2.03, "relaxation_energy_eV": 0.3, "mean_phonon_energy_meV": 42, "huang_rhys_factor": 7.2, "classical_barrier_to_nonradiative_capture_eV": 2.47, "emission_peak_if_radiative_eV": 1.73, "emission_width_at_300_K_eV": 0.32}}}, "DD-RSH-CAM": {"method": {"name": "DD-RSH-CAM supercell at one k-point, with the atoms relaxed from where r²SCAN left them after a search in PBEsol, and corrected for its size", "program": "Our DFT code, after the semilocal runs in VASP 6.6.1, with our own scripts for the search, the relaxations and the size correction", "known_error": "As it's run here, 20 levels of single acceptors were 0.53 eV from measured ones on average, or 122% of their mean depth, and mostly too deep. We count that as a miss. It gave no value for 4 more, which may be the harder ones. The tests of the method as it's run here weren't blind: the calculation, and our rules for which values count, were refined after results on those cases had been seen, though nothing was fitted to them."}, "values": {"host_band_gap_eV": 2.37, "stable_charges": [0, -1], "transition_levels": [{"charges": "0/-1", "above_valence_band_eV": 0.34, "below_conduction_band_eV": 2.04}], "capture_of_a_carrier": {"charge_before": 0, "captures": "electron", "zero_phonon_line_eV": 2.04, "relaxation_energy_eV": 0.29, "mean_phonon_energy_meV": 42, "huang_rhys_factor": 6.9, "classical_barrier_to_nonradiative_capture_eV": 2.63, "emission_peak_if_radiative_eV": 1.75, "emission_width_at_300_K_eV": 0.32}}}}, "agreement": "The functionals r²SCAN, HSE06 and DD-RSH-CAM agree that this defect can turn negative (an acceptor level), and that it is stable at a charge of 0 and −1. A level counts here however deep it is, and needn't dope the crystal. The one level that can be compared is (0/−1): r²SCAN, HSE06 and DD-RSH-CAM put it 14%, 11% and 14% of the way up their gaps, and differ by 3% of the gap. These results aren't independent: the hybrids start from r²SCAN's structures and spins, or from each other's, and try no other charge, and r²SCAN takes HSE06's band edges.", "formation_energy_from_the_elements_in_mid_gap": {"about": "The guest comes from its element at 0 K, and any atom that it replaces returns to its own, so no compound limits their chemical potentials. The Fermi level is in the middle of HSE06's gap, and each method has its own lowest charge there. The elements have r²SCAN's structures and magnetic orders in each method, but for weak moments and moves worth under 0.05 eV, and any change that r²SCAN found in a larger supercell is added in each. Unless it's noted otherwise, the r²SCAN and rev-vdW-DF2 values are VASP's, shifted by our DFT code's difference from it on single points in r²SCAN. The HSE06 value comes from the same code and supercells as its levels, with no dispersion forces. The rev-vdW-DF2 value comes from single points in VASP on r²SCAN's structures and spins, at each charge within 0.5 eV of the lowest in r²SCAN. HSE06's and rev-vdW-DF2's formation energies haven't been checked against measurements.", "r²SCAN": {"program": "VASP, shifted towards our DFT code", "charge": -1, "energy_eV": 1.76}, "HSE06": {"program": "our DFT code", "charge": -1, "energy_eV": 1.81, "by_charge_with_fermi_level_at_valence_band_top_eV": {"0": 2.7, "−1": 2.96}}, "rev-vdW-DF2": {"program": "VASP, shifted towards our DFT code", "charge": -1, "energy_eV": 1.54}, "agreement": {"on_the_sign": "they agree", "spread_eV": 0.27, "spread_as_percent_of_the_mean_size": 16}}, "explaining_quantities": {"about": "These are for the first supercell, and the charges that came out stable, except those whose energy is only an estimate. Each functional relaxes from the last one's structure, and stops once it's predicted to gain under 8 meV more (16 in r²SCAN, after its first step), so distances may be a few hundredths of an Å off its own minimum, or still the last one's. One k-point can split bonds that should be equal, by as much as 6% for a soft centre in a narrow gap, and so a splitting of that size doesn't show a real distortion. A guest's move off its site may be false too. Orbitals are Kohn–Sham ones at the supercell's one k-point, which misses the band edges, and count from that functional's own valence-band top with no correction for the cell's charge, so they aren't transition levels. The nearest atoms needn't all be bonded.", "host_band_edges_on_r²SCAN's_structure_with_the_mean_potentials_aligned": {"r²SCAN": {"valence_band_top_eV": 0.0, "conduction_band_bottom_eV": 1.89}, "HSE06": {"valence_band_top_eV": -0.26, "conduction_band_bottom_eV": 2.03}}, "host_static_permittivity_in_r²SCAN_principal_values": [10.9, 10.9, 10.9], "r²SCAN": {"moments_and_shares": "within VASP's atomic spheres", "nearest_atoms_of_the_replaced_atom_Å": {"Ga": [2.36, 2.36, 2.36], "Al": [2.36]}, "by_charge": {"0": {"no_atom_moved_in_this_functional": true, "nearest_atoms_Å": {"Ga": [2.36, 2.37, 2.39], "Al": [2.5]}, "guest_off_its_site_Å": 0.06, "largest_move_of_a_host_atom_Å": 0.09, "the_cell's_moment_μB": 1, "moment_on_the_guest_μB": 0.14, "highest_filled_orbital": {"eV": -0.36, "percent_on_the_guest": 16}, "lowest_empty_orbital": {"eV": 0.07, "percent_on_the_guest": 24}}, "-1": {"no_atom_moved_in_this_functional": true, "nearest_atoms_Å": {"Ga": [2.35, 2.35, 2.35], "Al": [2.38]}, "guest_off_its_site_Å": 0.01, "largest_move_of_a_host_atom_Å": 0.03, "the_cell's_moment_μB": 0, "highest_filled_orbital": {"eV": -0.16, "percent_on_the_guest": 21}, "lowest_empty_orbital": {"eV": 2.15, "percent_on_the_guest": 0}}}}, "HSE06": {"moments_and_shares": "Hirshfeld's and Voronoi's, in our DFT code", "nearest_atoms_of_the_replaced_atom_Å": {"Ga": [2.36, 2.36, 2.36], "Al": [2.36]}, "by_charge": {"0": {"nearest_atoms_Å": {"Ga": [2.37, 2.38, 2.4], "Al": [2.55]}, "guest_off_its_site_Å": 0.1, "largest_move_of_a_host_atom_Å": 0.1, "the_cell's_moment_μB": 1, "moment_on_the_guest_μB": 0.34, "highest_filled_orbital": {"eV": -0.35, "percent_on_the_guest": 21}, "lowest_empty_orbital": {"eV": 0.54, "percent_on_the_guest": 30}}, "-1": {"no_atom_moved_in_this_functional": true, "nearest_atoms_Å": {"Ga": [2.35, 2.35, 2.35], "Al": [2.38]}, "guest_off_its_site_Å": 0.01, "largest_move_of_a_host_atom_Å": 0.03, "the_cell's_moment_μB": 0, "highest_filled_orbital": {"eV": -0.19, "percent_on_the_guest": 23}, "lowest_empty_orbital": {"eV": 2.57, "percent_on_the_guest": 1}}}}, "DD-RSH-CAM": {"moments_and_shares": "Hirshfeld's and Voronoi's, in our DFT code", "nearest_atoms_of_the_replaced_atom_Å": {"Al": [2.35], "Ga": [2.37, 2.37, 2.37]}, "by_charge": {"0": {"nearest_atoms_Å": {"Ga": [2.38, 2.38, 2.4], "Al": [2.54]}, "guest_off_its_site_Å": 0.09, "largest_move_of_a_host_atom_Å": 0.1, "the_cell's_moment_μB": 1, "moment_on_the_guest_μB": 0.33, "highest_filled_orbital": {"eV": -0.31, "percent_on_the_guest": 22}, "lowest_empty_orbital": {"eV": 0.67, "percent_on_the_guest": 30}}, "-1": {"no_atom_moved_in_this_functional": true, "nearest_atoms_Å": {"Ga": [2.35, 2.35, 2.35], "Al": [2.37]}, "guest_off_its_site_Å": 0.01, "largest_move_of_a_host_atom_Å": 0.03, "the_cell's_moment_μB": 0, "highest_filled_orbital": {"eV": -0.17, "percent_on_the_guest": 23}, "lowest_empty_orbital": {"eV": 2.69, "percent_on_the_guest": 1}}}}}, "structure": {"host": {"relaxed_in": "r²SCAN", "relaxed_by": "our DFT code", "cell": {"a": 5.459}, "sites": [["Ga", "3c", 0, 0.5, 0.5], ["Al", "1a", 0, 0, 0], ["P", "4e", 0.25, 0.25, 0.25]], "starting_structure": "an ordered model of a disordered alloy, made by putting other elements into a structure from the Materials Project or the Crystallography Open Database and relaxing it with the learned potential PET-OMat"}, "defect_in_r²SCAN": {"supercell_vectors_Å": [[-5.459, -5.459, 5.459], [-5.459, 5.459, 5.459], [-5.459, 0.0, -10.919]], "the_16_nearest_atoms_from_the_guest_by_charge_Å": {"0": [["Ga", 1.33, 1.34, -1.41], ["Ga", -1.44, 1.33, 1.32], ["Ga", 1.32, -1.49, 1.32], ["Al", -1.44, -1.48, -1.41], ["P", 2.68, -0.06, 2.68], ["P", -0.05, 2.7, 2.71], ["P", 2.71, 2.71, -0.04], ["P", 2.7, -0.03, -2.76], ["P", -2.77, -0.03, 2.71], ["P", -0.03, 2.71, -2.78], ["P", -2.75, -0.03, -2.75], ["P", -2.79, 2.72, -0.02], ["P", 2.72, -2.81, -0.03], ["P", -0.03, -2.81, 2.73], ["P", -0.02, -2.79, -2.76], ["P", -2.78, -2.8, -0.01]], "-1": [["Ga", -1.34, 1.37, 1.36], ["Ga", 1.36, -1.34, 1.37], ["Ga", 1.36, 1.37, -1.34], ["Al", -1.37, -1.38, -1.38], ["P", 2.75, 0.03, -2.72], ["P", -2.73, 0.03, 2.74], ["P", 2.74, -2.73, 0.03], ["P", -2.74, -2.74, 0.0], ["P", -2.74, 0.0, -2.74], ["P", 0.0, -2.74, -2.74], ["P", 0.02, -2.74, 2.75], ["P", -2.73, 2.76, 0.02], ["P", 0.03, 2.76, -2.74], ["P", 2.75, 0.0, 2.76], ["P", 2.75, 2.76, 0.0], ["P", -0.01, 2.76, 2.76]]}}}, "notes": {"on all the methods": ["Charges from +1 to −1 were calculated, in a supercell of 48 atoms whose images lie 9.5 Å apart. There, at one mean-value k-point, away from Γ, VASP relaxed 24 defect structures with PBEsol, and then, with r²SCAN, the best at each charge that the defect held. A relaxation stops, often at its first step in the second functional, once it is predicted to gain under 4 meV more in the first or 8 meV in the second (16 after its first step), and that gain is counted. One that runs out of steps may have up to 50 meV left. The size correction (after Kumagai and Oba) uses a static permittivity of 10.9. Of the structures in PBEsol, 12 began from random distortions, at charges of +1, 0 and −1. Where PBEsol left other forms near the best there, the lowest few were relaxed in r²SCAN too. That stage found no clearly lower state that is counted.", "With r²SCAN, VASP also ran the states that are stable or nearly so in a larger supercell, of 96 atoms whose images lie 13.4 Å apart, but at a charge of 0, a carrier that was held in the first cell didn't stay localised there by our test, which can be too strict. So they all keep the first cell's energies, of which that state's is less sure than usual.", "Only the nearest neighbours are listed, so longer bonds may be left out.", "Every value leaves out spin–orbit coupling, which in r²SCAN narrows the host's gap by 0.02 eV (1%).", "The host was relaxed with its symmetry kept. On a coarser k-mesh that both codes took, VASP's gap with the supercell's PAW files differs from our DFT code's in HSE06 by +0.000 eV (+0.0%), and in DD-RSH-CAM by +0.007 eV (+0.3%).", "DD-RSH-CAM's share of exact exchange comes from the electronic permittivity in r²SCAN, and wasn't made self-consistent. Fitted to the screening in the random-phase approximation on r²SCAN's bands, its inverse range is 1.25 Å⁻¹.", "The search can still miss a lower structure. In 91 settled defects of a random sample, twelve further random starting structures at each charge that they held lowered the least energy at some Fermi level by over 0.1 eV in 11, in r²SCAN's first supercell. The median of those falls was 0.4 eV (17% of the gap), and the largest 1.9 eV. Counting unstable charges too, 27 of 424 states fell by over 0.1 eV. This record's values include no such further random structures.", "To scale any error here, 0.1 eV is 4.4% of this crystal's gap in HSE06. The tests and other runs of ours that the methods' notes cite mostly used earlier builds of the programs."], "on r²SCAN": ["Aligned by the mean electrostatic potential, HSE06's valence-band top lies 0.26 eV below r²SCAN's, and its conduction-band bottom 0.14 eV above r²SCAN's, whose gap is 1.89 eV with the supercell's settings. Unless it is said below, a deep level stays put while those edges move, so its depth changes by that edge's shift.", "No positive state was found to be stable in the gap (though the crossing (+1/0) lies only 0.37 eV inside the valence band).", "At a charge of −1, it has 3 Ga at 2.35 Å and 1 Al at 2.38 Å, where P had 3 Ga at 2.36 Å and 1 Al at 2.36 Å. At a charge of 0, with one unpaired electron, it has 3 Ga at 2.36 to 2.39 Å and 1 Al at 2.50 Å, where P had 3 Ga at 2.36 Å and 1 Al at 2.36 Å.", "These energies put the crystal 3 meV per atom above its competing phases of other formulas, which is within the functional's error, so it is taken as level with them, which narrows the chemical potentials' range or fixes them.", "The following capture's numbers are only for information, and aren't settled, since a carrier didn't stay localised in the larger supercell. At a charge of 0 the defect can capture an electron from the conduction-band bottom, which frees 1.97 eV. The atoms then move, by 1.4 amu^½ Å in mass-weighted distance, and give 0.19 eV to phonons, so the emission peaks at 1.77 eV. Of that relaxation, 0.04 eV is the correction for the cell's size, mostly for the ions' polarisation beyond it. The motion and its forces are only those within the cell. By the forces that set off that motion, the phonons' mean energy is 42 meV, and so the Huang–Rhys factor is 4.6. That makes the band 0.21 eV wide at half its height in the cold, and 0.26 eV at 300 K. The two states' parabolas cross 4.1 eV up, which is the classical barrier to capture without light. Any error in HSE06's gap passes into these energies.", "With the Fermi level less than 0.43 eV below the conduction-band bottom its energy is below zero, so it would form until it had pushed the Fermi level back.", "At a charge of +1, where it isn't stable, the last carriers may be the band's own, which only so small a cell holds near the defect.", "The chemical potentials rest on energies at 0 K in r²SCAN, by our DFT code, of the elements, the host and any competing phases, each relaxed within its symmetry and searched for lower magnetic states in small cells. Those phases were picked from lists of known and predicted crystals by earlier calculations and learned potentials' estimates, so one may have been missed. Unmeasured cells that seem to be only the host with a little of the guest weren't counted."], "on HSE06": ["Our DFT code then relaxed the perfect cell and three of the defect's structures in HSE06, on the same lattice. The perfect cell's atoms hardly moved. The valence-band top and the gap of 2.29 eV are HSE06's by our DFT code for the crystal's own cell, whose atoms were relaxed likewise, but on a k-mesh and with its symmetry kept. That hardly changed the gap.", "At each structure's end our DFT code searched for a lower electronic state, with the net spin free. The atoms were held in that search, so it can miss a state that is lower only once they have moved. For the states that count it found none more than 0.03 eV lower.", "As the Fermi level rises through the gap, the defect's charge goes from 0 to −1. (0/−1) lies 0.26 eV above the valence-band top and 2.03 eV below the conduction-band bottom. No positive state was found to be stable in the gap (though the crossing (+1/0) lies only 0.18 eV inside the valence band).", "Counting from the valence-band top, the study from r²SCAN's energies, in the same gap, has (0/−1) at 0.32 eV.", "At a charge of −1, it has 3 Ga at 2.35 Å and 1 Al at 2.38 Å, where P had 3 Ga at 2.36 Å and 1 Al at 2.36 Å. At a charge of 0, with one unpaired electron and 50% of the atoms' spin on one Si and one Al, it has 3 Ga at 2.37 to 2.40 Å and 1 Al at 2.55 Å, where P had 3 Ga at 2.36 Å and 1 Al at 2.36 Å.", "The defect's own relaxation in HSE06 gained 0.03 eV at +1, 0.02 eV at 0 and 0.00 eV at −1.", "At a charge of 0 the defect can capture an electron from the conduction-band bottom, which frees 2.03 eV. The atoms then move, by 1.7 amu^½ Å in mass-weighted distance, and give 0.30 eV to phonons, so the emission peaks at 1.73 eV. Of that relaxation, 0.04 eV is the correction for the cell's size, mostly for the ions' polarisation beyond it. The motion and its forces are only those within the cell. By the forces that set off that motion, the phonons' mean energy is 42 meV, and so the Huang–Rhys factor is 7.2. That makes the band 0.27 eV wide at half its height in the cold, and 0.32 eV at 300 K. The two states' parabolas cross 2.5 eV up, which is the classical barrier to capture without light. Any error in HSE06's gap passes into these energies. Stiff modes rule the phonons' mean energy, so the Huang–Rhys factor is a lower bound. This hybrid's light, as it's calculated here, wasn't checked against measurement. In r²SCAN a carrier at a charge of 0 didn't stay localised in the larger supercell. The hybrid wasn't run there, so the first cell's small size may be what holds its own, and this capture's numbers are less sure."], "on DD-RSH-CAM": ["Our DFT code then relaxed the perfect cell and three of the defect's structures in DD-RSH-CAM, on the same lattice. The perfect cell's atoms moved by up to 0.01 Å, which gained 0.01 eV, and the defect's structures were given the same moves beforehand. The valence-band top and the gap of 2.38 eV are DD-RSH-CAM's by our DFT code for the crystal's own cell, whose atoms were relaxed likewise, but on a k-mesh and with its symmetry kept. That widened the gap by 0.01 eV. DD-RSH-CAM's share of exact exchange falls from 100% at short range to 11% at long range, which is the inverse of the crystal's electronic permittivity, and is half way between at 0.4 Å.", "At each structure's end our DFT code searched for a lower electronic state, with the net spin free. The atoms were held in that search, so it can miss a state that is lower only once they have moved. For the states that count it found none more than 0.03 eV lower.", "As the Fermi level rises through the gap, the defect's charge goes from 0 to −1. (0/−1) lies 0.34 eV above the valence-band top and 2.04 eV below the conduction-band bottom. No positive state was found to be stable in the gap (though the crossing (+1/0) lies only 0.07 eV inside the valence band).", "Counting from the valence-band top, the study from r²SCAN's energies, in HSE06's gap of 2.3 eV, has (0/−1) at 0.32 eV. That puts (0/−1) 1.97 eV below HSE06's conduction-band bottom.", "At a charge of −1, it has 3 Ga at 2.35 Å and 1 Al at 2.37 Å, where P had 1 Al at 2.35 Å and 3 Ga at 2.37 Å. At a charge of 0, with one unpaired electron and 49% of the atoms' spin on one Si and one Al, it has 3 Ga at 2.38 to 2.40 Å and 1 Al at 2.54 Å, where P had 1 Al at 2.35 Å and 3 Ga at 2.37 Å.", "The defect's own relaxation in DD-RSH-CAM gained 0.02 eV at +1, 0.02 eV at 0 and 0.00 eV at −1.", "At a charge of 0 the defect can capture an electron from the conduction-band bottom, which frees 2.04 eV. The atoms then move, by 1.7 amu^½ Å in mass-weighted distance, and give 0.29 eV to phonons, so the emission peaks at 1.75 eV. Of that relaxation, 0.04 eV is the correction for the cell's size, mostly for the ions' polarisation beyond it. The motion and its forces are only those within the cell. By the forces that set off that motion, the phonons' mean energy is 42 meV, and so the Huang–Rhys factor is 6.9. That makes the band 0.26 eV wide at half its height in the cold, and 0.32 eV at 300 K. The two states' parabolas cross 2.6 eV up, which is the classical barrier to capture without light. Any error in DD-RSH-CAM's gap passes into these energies. Stiff modes rule the phonons' mean energy, so the Huang–Rhys factor is a lower bound. This hybrid's light, as it's calculated here, wasn't checked against measurement. In r²SCAN a carrier at a charge of 0 didn't stay localised in the larger supercell. The hybrid wasn't run there, so the first cell's small size may be what holds its own, and this capture's numbers are less sure."]}, "run_times": ["HSE06 single point, with a search for lower states, in our DFT code, 2 runs (48 atoms): 37 to 96 s each on 8 vCPUs (AMD EPYC).", "HSE06 relaxation, with a search for lower states, in our DFT code, 4 runs (48 atoms): 35 to 297 s each on 8 vCPUs (AMD EPYC, Intel Xeon).", "HSE06 band edges of the host in our DFT code (8 atoms): 6 s on 16 vCPUs (AMD EPYC).", "HSE06 relaxation of the host's own cell in our DFT code (8 atoms): 9 s on 8 vCPUs (AMD EPYC).", "HSE06 band edges of the host in our DFT code (8 atoms): 7 s on 8 vCPUs (AMD EPYC).", "DD-RSH-CAM single point, with a search for lower states, in our DFT code, 2 runs (48 atoms): 43 to 88 s each on 8 vCPUs (AMD EPYC).", "DD-RSH-CAM relaxation, with a search for lower states, in our DFT code, 4 runs (48 atoms): 55 to 709 s each on 8 vCPUs (AMD EPYC, Intel Xeon).", "DD-RSH-CAM band edges of the host in our DFT code (8 atoms): 7 s on 16 vCPUs (AMD EPYC).", "DD-RSH-CAM relaxation of the host's own cell in our DFT code (8 atoms): 35 s on 8 vCPUs (Intel Xeon).", "DD-RSH-CAM band edges of the host in our DFT code (8 atoms): 15 s on 8 vCPUs (AMD EPYC).", "HSE06 single point of a reference in our DFT code, 2 runs (2 to 4 atoms): 7 to 9 s each on 8 vCPUs (AMD EPYC).", "r²SCAN single point, with a search for lower states, in our DFT code, 3 runs (48 atoms): 24 to 35 s each on 8 vCPUs (AMD EPYC, Intel Xeon).", "r²SCAN single point of a reference in our DFT code, 2 runs (2 to 4 atoms): 2 to 3 s each on 8 vCPUs (AMD EPYC)."]}